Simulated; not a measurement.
{"formula": "Tl3FeCl5", "space_group": "I422", "property": "relaxed structure and formation energy", "method": {"name": "r²SCAN+U+rVV10 (U = 2.5 eV on Fe)", "program": "our DFT code", "known_error": "On oxides and halides with a U in our tests, it missed measured formation enthalpies by 0.03 eV per atom and volumes by 2% on average. Its competing phases and elements may have used any of our builds. Put on one zero, their energies agreed within 0.13 meV per atom in nine of ten, but about one magnetic run in fifty ended in another state."}, "notes": ["The values with spin–orbit coupling rest on a further run, with no atom moved and the spins started along c. All the others leave it out. In our tests on six compounds, our DFT code and VASP differed by 0.01 eV per atom on average in the coupling's effect on the formation energy.", "The hull is built from a list of measured and predicted phases of these elements, in the same method. Most of those were relaxed by a learned potential and then loosely by DFT, which in a few left the potential's cell as it was.", "The energies of the metals with a U, and of O₂, F₂ and Cl₂, each have a shift that is fitted to measured formation enthalpies.", "A label such as Tl1 counts that element's sites, in the structure's order.", "The formation energy is relative to hcp Tl, Fe's fitted energy and Cl₂'s fitted energy.", "In our tests on five chlorides and bromides, the gap in r²SCAN with a U was up to 1.5 eV too narrow.", "r²SCAN+U+rVV10 can choose the wrong magnetic order, or give one to a crystal that really has none.", "With a U, an order of the d orbitals can distort a crystal far more than it really does."], "caution": "Some of these results are doubtful; see the notes after them.", "structure": {"cell": {"a": 8.203, "c": 14.691}, "sites": [["Tl", "2a", 0, 0, 0], ["Tl", "2b", 0, 0, 0.5], ["Tl", "8j", 0.155, 0.655, 0.25], ["Fe", "4c", 0, 0.5, 0], ["Cl", "4e", 0, 0, 0.26], ["Cl", "16k", 0.152, 0.3368, 0.0961]], "relaxed_in": "r²SCAN+U+rVV10 (U = 2.5 eV on Fe)", "before_relaxation": {"source": "a calculated one from the Materials Project", "space_group": "I4/mcm", "cell": {"a": 8.403, "c": 14.474}, "sites": [["Tl", "4a", 0, 0, 0.25], ["Tl", "8h", 0.159, 0.659, 0], ["Fe", "4b", 0, 0.5, 0.25], ["Cl", "4c", 0, 0, 0], ["Cl", "16l", 0.1543, 0.6543, 0.3443]]}}, "values": {"formation_energy_eV_per_atom": -1.172, "energy_above_hull_meV_per_atom": 27, "band_gap_eV": 2.84, "gap_is_direct": false, "least_direct_gap_eV": 2.86, "density_g_per_cm3": 5.69, "volume_Å3_per_atom": 27.46, "magnetic_order": "antiferromagnetic", "kind_of_order_is_decided_in_this_method": true, "net_moment_μB_per_formula_unit": 0.0, "formation_energy_with_spin_orbit_eV_per_atom": -1.11, "band_gap_with_spin_orbit_eV": 2.79, "dimensions_of_bonding": 3, "is_polar": false, "nearest_neighbours_Å": {"Fe–Cl": 2.31, "Tl–Cl": 3.11}, "neighbours": {"Tl1": "10 Cl (8 at 3.34 and 2 at 3.82 Å)", "Tl2": "10 Cl (8 at 3.45 and 2 at 3.53 Å)", "Tl3": "8 Cl at 3.11 to 3.45 Å and 1 Tl at 3.60 Å", "Fe": "4 Cl at 2.31 Å [FeCl₄ tetrahedron, angles 105 to 115°]", "Cl1": "6 Tl (4 at 3.11, 1 at 3.53 and 1 at 3.82 Å)", "Cl2": "1 Fe at 2.31 Å and 5 Tl at 3.14 to 3.45 Å"}, "lowest_mixture_of_other_formulas": [{"formula": "TlFeCl3", "space_group": "Pnma", "share_of_atoms": 0.556, "formation_energy_eV_per_atom": -1.23, "structure_is_by_analogy": true}, {"formula": "TlCl", "space_group": "Pm-3m", "share_of_atoms": 0.444, "formation_energy_eV_per_atom": -1.158, "structure_is_from": "the Materials Project"}], "energy_above_that_mixture_meV_per_atom": 27}, "measured": ["Measured at an unlisted temperature, in space group I4/mcm: a = 8.400 Å and c = 14.738 Å (Amit et al., Israel Journal of Chemistry 11, 749, 1973; COD 1523978). The relaxed volume is 4.9% smaller. Only the cell is compared, since that entry's coordinates are uncertain. The relaxed crystal is less symmetric than the measured one: its cell's shape differs by strains of up to 1.4%.", "Measured on Tl3FeCl5 (I4/mcm): volume 28.89 Å³/atom (diffraction)."], "notes_on_the_results": {"notes": ["A learned potential took the relaxation's first steps, and DFT finished it. Its relaxation looked for no distortion of lower symmetry, except any that an order of spins or orbitals brings. A separate calculation of its harmonic phonons, in the same method, gave an imaginary mode. That may mean that the crystal would distort at 0 K, but in a metal or a magnet it can also be only an error of that calculation. These values are for the structure as given.", "The crystal's relaxation began in space group I4/mcm with 18 atoms in the primitive cell, and didn't keep that symmetry.", "Through their 10 Cl, Tl1 and Tl2 each share faces with 8 Tl, edges with 4 Tl and 4 Fe, and corners with 10 Tl. Through its 8 Cl, Tl3 shares faces with 9 Tl, edges with 2 Fe, and corners with 6 Tl and 2 Fe. Through its 4 Cl, Fe shares edges with 8 Tl, and corners with 4 Tl.", "Another structure of this formula, a measured one (COD 1523978) in space group I4/mcm, lies 1 meV per atom above the crystal, which counts as a tie, and has nearly the same volume.", "Occupations of the d shells' natural orbitals, out of 1 for each spin, with U = 2.5 eV on Fe: Fe, majority 1.00 × 2, 0.99 × 3 and minority 0.99, 0.11, 0.08, 0.07, 0.05.", "The electrons with a U may settle in several states, and this is the lowest that a search found in this cell. The orbitals with a U have less symmetry than the starting structure, and the atoms were free to follow.", "The band gap is indirect, from the zone-boundary point k = (0.5, 0.5, 0) to the zone-boundary point k = (0, 0, 1). The least direct gap lies at a point near k = (0.2, 0, 1). Here k is in the reciprocal axes of the conventional cell."]}, "run_times": {"relaxation_and_ground_state": ["The learned potential PET-OMat, first guess at the structure, which DFT may not use (18 atoms): 14 s on 4 vCPUs (AMD EPYC).", "Our DFT code, r²SCAN+U+rVV10 single point, 2 runs (18 atoms, 16 k-points): 24 s (light settings) and 74 s (spin-polarised) on 4 vCPUs (AMD EPYC).", "Our DFT code, r²SCAN+U+rVV10 search for the lowest filling of the orbitals, 3 runs (18 atoms, 9 k-points, spin-polarised, light settings): 31 s to 5.2 min each on 4 vCPUs (AMD EPYC), summing to 9.7 min.", "Our DFT code, r²SCAN+U+rVV10 single point, 9 runs (18 atoms, spin-polarised): from 17 s (16 k-points, light settings) to 44 s (3×3×3 k-mesh) on 4 vCPUs (AMD EPYC), summing to 3.9 min.", "Our DFT code, r²SCAN+U+rVV10 single point, 5 runs (36 atoms, spin-polarised, light settings): from 13 s (8 k-points) to 28 s (16 k-points) on 16 vCPUs (AMD EPYC), summing to 85 s.", "Our DFT code, r²SCAN+U+rVV10 relaxation, 5 runs (18 atoms, spin-polarised): from 13 s to 27 s (both of those: 75 k-points, 2 steps) on 16 vCPUs (AMD EPYC), summing to 1.9 min.", "Our DFT code, r²SCAN+U+rVV10 single point with band energies, 4 runs (18 atoms, spin-polarised): from 15 s (16 k-points, bands at 11 k-points) to 48 s (75 k-points, bands at 56 k-points) on 16 vCPUs (AMD EPYC), summing to 2.4 min.", "Our DFT code, r²SCAN+U+rVV10+SOC single point with band energies (18 atoms, 16 k-points, bands at 11 k-points): 1.7 min on 16 vCPUs (AMD EPYC).", "Together these used 3.0 vCPU-hours."]}}